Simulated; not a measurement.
{"formula": "Sr2MgPt3Ge4", "space_group": "P-4m2", "property": "plasma frequency and Fermi velocity", "method": {"name": "r²SCAN", "program": "The DFT code and BoltzTraP2 26.3.1", "known_error": "In our tests on 28 metals, its plasma frequencies missed the measured ones by 13% in the median and were mostly too high, most of all in the magnets Fe and FeSn, at 1.7 and 2.6 times the measured."}, "notes": ["BoltzTraP2 interpolated the bands from 654 irreducible k-points. The sums over the Fermi surface are at 300 K, without spin–orbit coupling. The plasma frequency is Drude's, unscreened. All electrons are taken to have one mean free path λ, which isn't calculated. Correlations that make electrons heavier are left out."], "structure": {"cell": {"a": 4.385, "c": 10.521}, "sites": [["Sr", "2g", 0, 0.5, 0.256], ["Mg", "1a", 0, 0, 0], ["Pt", "1b", 0.5, 0.5, 0], ["Pt", "2g", 0, 0.5, 0.6175], ["Ge", "1c", 0.5, 0.5, 0.5], ["Ge", "1d", 0, 0, 0.5], ["Ge", "2g", 0, 0.5, 0.8576]], "relaxed_in": "r²SCAN", "starting_structure": "a calculated one from the Alexandria database"}, "values": {"plasma_frequency_eV": 4.68, "rms_fermi_velocity_1e5_m_per_s": 6.23, "resistivity_times_mean_free_path_1e-16_ohm_m2": 14.7, "lowest_plasma_frequency_eV": 3.66, "highest_plasma_frequency_eV": 5.12, "resistivity_times_mean_free_path_along_best_axis_1e-16_ohm_m2": 12.5, "resistivity_times_mean_free_path_along_worst_axis_1e-16_ohm_m2": 22.9}, "ground_state": {"method": "r²SCAN", "program": "dft", "energy_above_hull_meV_per_atom": 43, "magnetic_order": "none"}, "notes_on_the_results": {"notes": ["The plasma frequency is 5.12 eV in the ab plane and 3.66 along c, with a root mean square of 4.68. On their own k-mesh, these sums have 0.44 states per eV and atom at the Fermi level.", "The resistivity times λ is 12.5 × 10⁻¹⁶ Ω m² in the ab plane and 22.9 along c, with a harmonic mean of 14.7."]}, "run_times": {"this_property": ["r²SCAN single point with band energies (10 atoms, 256 k-points, bands at 50 k-points): 42 s on 4 vCPUs (Intel Xeon).", "r²SCAN single point with band energies, 6 runs (10 atoms, 256 k-points): from 15 s (bands at 105 k-points) to 38 s (bands at 320 k-points) on 16 vCPUs (AMD EPYC), summing to 3.0 min.", "BoltzTraP2, band interpolation and Boltzmann transport, 4 runs (10 atoms, 7 bands): from 5 s (50 irreducible k-points) to 7 s (654 irreducible k-points) on 4 vCPUs (Intel Xeon), summing to 23 s.", "Together these used 53 vCPU-minutes."]}}